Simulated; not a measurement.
{"formula": "In2Se3", "space_group": "R-3c", "property": "phonon spectrum", "method": {"name": "harmonic phonons by finite displacements in r²SCAN+rVV10", "program": "The DFT code for the forces and phonopy 4.13 for the interpolation, with our own scripts for the force constants and sums", "known_error": "In our tests on crystals that r²SCAN makes metals without moments, the entropy at 298 K was typically 2% from the measured one and at worst 13% too low (13 crystals), the highest optical frequency at Γ, without any longitudinal shift, typically 4% and at worst 14% (14), and the zone's boundary wasn't tested."}, "notes": ["The force constants are from frozen waves at 4 distinct wavevectors, on a superlattice that is at least 13 Å across.", "The electrons are smeared by 0.15 eV, which weakens any anomaly that comes from the Fermi surface.", "The sums over the modes are given whether or not the crystal survives to each temperature, and leave out anharmonicity, thermal expansion and the electrons' part.", "The k-points can move a metal's low modes far: in our tests a denser mesh raised one by half in one metal, and made a large imaginary one real in another.", "An instability that the Fermi surface causes between the calculated wavevectors could be missed, as could a weak one to a uniform strain.", "The Debye temperature is that of a Debye spectrum with the same mean frequency, and can lie far from the usual one, which rests on the sound waves.", "The dispersion's lines are in the reciprocal axes of the conventional cell, and run from Γ up to the wave that doubles the primitive cell. A point with * is interpolated, which is least sure for the lowest branches, and can make a real mode imaginary.", "Wavevectors q are in the reciprocal axes of the conventional cell."], "caution": "Some of these results are doubtful; see the notes after them.", "values": {"has_imaginary_modes": false, "highest_frequency_cm-1": 216, "optical_frequencies_at_gamma_cm-1": [48, 65, 68, 68, 84, 84, 97, 97, 102, 118, 118, 119, 119, 152, 154, 161, 161, 161, 166, 166, 178, 178, 180, 185, 198, 216, 216], "frequencies_at_zone_boundary_cm-1": {"q = (0, 1/2, 1)": [38, 50, 54, 56, 57, 61, 65, 69, 87, 90, 112, 114, 118, 120, 135, 137, 139, 142, 144, 156, 165, 168, 178, 185, 192, 192, 196, 197, 206, 210], "q = (1/2, 0, 1/2)": [39, 39, 47, 47, 55, 55, 94, 94, 103, 103, 107, 107, 120, 120, 127, 127, 133, 133, 157, 157, 157, 157, 172, 172, 189, 189, 208, 208, 209, 209], "q = (0, 0, 3/2)": [42, 42, 42, 42, 50, 50, 102, 102, 105, 105, 105, 105, 122, 122, 122, 122, 145, 145, 153, 153, 153, 153, 182, 182, 201, 201, 201, 201, 205, 205]}, "dispersion_cm-1": {"(ζ, 0, 0)": {"ζ = 0": [0, 0, 0, 48, 65, 68, 68, 84, 84, 97, 97, 102, 118, 118, 119, 119, 152, 154, 161, 161, 161, 166, 166, 178, 178, 180, 185, 198, 216, 216], "ζ = 3/4*": [38, 42, 47, 49, 53, 59, 73, 84, 102, 103, 109, 113, 113, 125, 127, 133, 138, 143, 152, 155, 157, 166, 175, 183, 185, 190, 201, 202, 210, 210], "ζ = 3/2": [38, 50, 54, 56, 57, 61, 65, 69, 87, 90, 112, 114, 118, 120, 135, 137, 139, 142, 144, 156, 165, 168, 178, 185, 192, 192, 196, 197, 206, 210]}, "(ζ, ζ, 0)": {"ζ = 0": [0, 0, 0, 48, 65, 68, 68, 84, 84, 97, 97, 102, 118, 118, 119, 119, 152, 154, 161, 161, 161, 166, 166, 178, 178, 180, 185, 198, 216, 216], "ζ = 1/3*": [42, 44, 50, 53, 55, 65, 66, 74, 99, 102, 110, 113, 121, 123, 127, 132, 137, 141, 145, 153, 162, 166, 175, 182, 184, 191, 201, 203, 210, 213], "ζ = 1/2": [38, 50, 54, 56, 57, 61, 65, 69, 87, 90, 112, 114, 118, 120, 135, 137, 139, 142, 144, 156, 165, 168, 178, 185, 192, 192, 196, 197, 206, 210]}, "(0, 0, ζ)": {"ζ = 0": [0, 0, 0, 48, 65, 68, 68, 84, 84, 97, 97, 102, 118, 118, 119, 119, 152, 154, 161, 161, 161, 166, 166, 178, 178, 180, 185, 198, 216, 216], "ζ = 3/4*": [27, 27, 42, 48, 51, 51, 72, 92, 92, 107, 107, 116, 116, 122, 125, 125, 130, 155, 155, 158, 162, 162, 176, 180, 185, 185, 185, 207, 212, 212], "ζ = 3/2": [42, 42, 42, 42, 50, 50, 102, 102, 105, 105, 105, 105, 122, 122, 122, 122, 145, 145, 153, 153, 153, 153, 182, 182, 201, 201, 201, 201, 205, 205]}}, "density_of_states": {"bin_width_cm-1": 20, "percent_of_modes": [0, 3, 15, 6, 7, 12, 12, 13, 10, 11, 11]}, "mean_frequency_cm-1": 127, "mean_frequency_by_element_cm-1": {"In": 107, "Se": 141}, "debye_temperature_of_the_mean_frequency_K": 244, "widest_gap_cm-1": 0, "zero_point_energy_meV_per_atom": 23.7, "vibrational_free_energy_meV_per_atom": {"50 K": 23, "100 K": 17, "200 K": -8, "298 K": -45, "600 K": -201, "1000 K": -469}, "vibrational_entropy_J_per_K_mol_atoms": {"50 K": 6.2, "100 K": 16.4, "200 K": 31.0, "298 K": 40.5, "600 K": 57.6, "1000 K": 70.2}, "isochoric_heat_capacity_J_per_K_mol_atoms": {"50 K": 10.3, "100 K": 18.6, "200 K": 23.0, "298 K": 24.0, "600 K": 24.7, "1000 K": 24.9}, "isochoric_specific_heat_at_298_K_J_per_g_K": 0.258, "mean_on_site_force_constant_N_per_m": {"In": 96, "Se": 104}, "rms_displacement_along_one_axis_at_298_K_Å": {"In": 0.117, "Se": 0.104}, "rms_displacement_along_one_axis_at_0_K_Å": {"In": 0.043, "Se": 0.043}, "rms_displacement_by_axis_at_298_K_Å": {"In": {"c": 0.13, "perpendicular to c": 0.11}, "Se": {"c": 0.111, "perpendicular to c": 0.1}}}, "measured": ["Measured on In2Se3 (R3m): heat capacity 123.8 J/(mol K) (298.15 K, Tian-Calvet and relaxation calorimetry).", "Measured on In2Se3 (α): heat capacity 125.5 J/(mol K), or 25.1 J/(K·mol of atoms) (298.15 K).", "Measured on In2Se3 (3-layer polytype, R3m): highest zone-centre phonon 247.5 cm⁻¹ (powder, Raman).", "Measured on In2Se3 (3-layer polytype, R3m): highest zone-centre phonon 250 cm⁻¹ (295 K, micro-Raman).", "Measured on In2Se3 (R3m): standard entropy 203.1 J/(mol K), or 40.62 J/(K·mol of atoms) (298.15 K, integrated measured heat capacity).", "Measured on In2Se3 (hexagonal): standard entropy 201.3 J/(mol K) (298 K).", "Measured on In2Se3 (hexagonal): standard entropy 201.3 J/(mol K), or 40.26 J/(K·mol of atoms) (298 K)."], "structure": {"cell": {"a": 6.906, "c": 18.523}, "sites": [["In", "12c", 0, 0, 0.1454], ["Se", "18e", 0.2989, 0, 0.25]], "relaxed_in": "r²SCAN+rVV10", "starting_structure": "a calculated one from the Open Quantum Materials Database"}, "ground_state": {"method": "r²SCAN+rVV10", "program": "dft", "energy_above_hull_meV_per_atom": 23, "magnetic_order": "none"}, "notes_on_the_results": {"notes": ["The zone's boundary is listed only where a wave doubles the cell. The softest mode there has 57% of its kinetic energy on In and 43% on Se. In moves furthest.", "The spectrum has no gap wider than 6 cm⁻¹.", "It's calculated as a metal, without LO–TO splitting, so if the real crystal has a gap, the top of each band of modes may be too low.", "The remaining notes are on the crystal's structure and ground state.", "The crystal lies 23 meV per atom above another structure of this formula, one built by analogy with a form of In₂S₃, in space group I4_1/amd.", "Another structure of this formula, a measured one (COD 2106380) in space group P6_1, lies 18 meV per atom below the crystal.", "The ground state's bands, in r²SCAN+rVV10, touch or overlap only slightly, and that functional can close a real gap."]}, "run_times": {"this_property": ["r²SCAN+rVV10 single point, 26 runs: from 10 s (10 atoms, 400 k-points) to 3.2 min (20 atoms, 200 k-points) on 16 vCPUs, summing to 42 min.", "phonopy, phonon spectrum and thermal properties from given force constants (10 atoms): 2 s on 4 vCPUs (AMD EPYC).", "phonopy, phonon density of states from given force constants (10 atoms): 2 s on 4 vCPUs (AMD EPYC).", "phonopy, phonon dispersion from given force constants (10 atoms): 1 s on 4 vCPUs (AMD EPYC).", "Together these used 11 vCPU-hours."]}}